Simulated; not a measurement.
{"formula": "LaMg2SnGe", "space_group": "I4mm", "property": "optical response and colour of a metal", "method": {"name": "r²SCAN", "program": "dft", "known_error": "In our tests on 21 metals, its reflectance near 633 nm missed the measured one by 4 percentage points in the median, but by 19 to 28 in copper, TiN and AuAl₂, and in an earlier test by 38 in VN."}, "notes": ["The spectrum is that of independent particles, without local fields or spin–orbit coupling. The free electrons' damping isn't calculated, but taken as 0.1 eV. The transitions between bands are smeared by 0.1 eV, and their lifetimes, which would smooth peaks and dips, are left out.", "A reflectance is a flat surface's at normal incidence, and the colour is that of its mirror reflection in daylight. They and ε are means over polarisations. The film is free-standing and has that mean ε, and the sunlight is AM1.5G. The sphere is far smaller than the wavelength, and a value for a range is a mean over photon energy. The dip is the lowest clear local minimum from 390 to 750 nm, and its place is only rough.", "r²SCAN misplaces the f levels of La, so the transitions from or to them are unreliable.", "The lowest plasmon is taken as the first energy at which ε₁ rises through zero with an ε₂ under 2, or under 5 if that zero is sharp. The strongest peak of energy loss can lie far higher. Over 8 eV ε₁ often grazes zero, so the plasmon can be many eV wide, and another zero could have counted. Its energy hasn't been tested against measurement."], "structure": {"cell": {"a": 4.479, "c": 12.239}, "sites": [["La", "2a", 0, 0, 0], ["Mg", "4b", 0, 0.5, 0.24], ["Sn", "2a", 0, 0, 0.3884], ["Ge", "2a", 0, 0, 0.611]], "relaxed_in": "r²SCAN", "starting_structure": "a calculated one from the Open Quantum Materials Database"}, "values": {"unscreened_plasma_energy_of_free_electrons_eV": 4.44, "least_unscreened_plasma_energy_over_polarisations_eV": 3.42, "polarisation_of_plasmon_and_onset": "along c", "lowest_plasmon_eV": 13.04, "interband_onset_eV": null, "reflectance_percent": {"450 nm": 49, "550 nm": 52, "633 nm": 55, "650 nm": 55}, "permittivity_at_633_nm": {"ε1": 1.1, "ε2": 20}, "dip_in_reflectance": {"wavelength_nm": 500, "reflectance_percent": 49}, "interband_ε2": {"0.5 eV": 32, "0.75 eV": 28, "1 eV": 23, "1.25 eV": 14, "1.5 eV": 15, "2 eV": 19, "3 eV": 15, "5 eV": 7.9}, "colour_CIELAB": {"L*": 77, "a*": 2, "b*": 2, "C*": 3}, "sunlight_absorbed_by_an_opaque_piece_percent": 45, "daylight_through_a_10_nm_film_percent": 26, "width_of_hyperbolic_range_eV": 0.0, "absorption_of_a_small_sphere_in_water_um2_per_um3": {"400 to 700 nm": 15, "700 to 1350 nm": 5.3}, "mean_interband_ε2_from_800_to_2500_nm": 22}, "ground_state": {"method": "r²SCAN", "program": "dft", "energy_above_hull_meV_per_atom": 44, "magnetic_order": "none"}, "notes_on_the_results": {"notes": ["The free electrons' plasma energy is 4.44 eV (3.4 across c and 6.0 along c). The plasmon is given for light polarised along c, where the crystal conducts best. With the transitions between bands, the lowest plasmon lies at 13.04 eV, where that polarisation's ε₁ rises through zero and ε₂, with the free electrons' part, is 0.18.", "Up to 8 eV, the mean ε₂ of the transitions between bands has a local peak of 21 at 1.9 eV. For light polarised along c, the ε₂ of the transitions between bands is already over 1 at 0.3 eV, the lowest energy that is looked at, so no onset is given. A clear window, in which it stays under 1 just above the plasmon, is looked for only where the plasmon lies under 5 eV.", "At 633 nm, by axis, ε is 5.1 + 23i across c and −7.0 + 15i along c. Depending on the polarisation, it reflects 53% across c and 60% along c, a contrast of 7 points.", "The absorption of a small sphere of it in water has no strong, clear peak between 0.5 and 5 eV, but rises to 65 μm² per μm³ by 5 eV. The sphere's plasmon needs ε₁ near −3.5 and a small ε₂.", "From 0.94 eV to 3.45 eV, ε₁ is negative for one polarisation and positive for another. But to count as hyperbolic it has to be larger in size than ε₂ in both, and no such range is 0.05 eV wide. Within that stretch it comes nearest at 1.38 eV, where ε is 12 + 12i across c and −19 + 19i along c."]}, "run_times": {"this_property": ["r²SCAN single point with independent-particle optics (5 atoms, 512 k-points, 78 bands, k·p interpolation between the k-points): 56 s on 4 vCPUs (AMD EPYC)."]}}